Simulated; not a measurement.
{"formula": "Ag3Ge4Te8", "space_group": "C2/m", "property": "orbital make-up of the electronic states", "method": {"name": "r²SCAN+rVV10, with Löwdin's projections of the states", "program": "our DFT code", "known_error": "In our tests on 61 crystals, our DFT code and VASP agreed within 0.05 eV on a centre and 1 point on a share nine times in ten, but another choice of orbitals often changes a share by 10 to 60% of itself, and typically moves a centre by 0.1 eV, or by 0.3 for an early metal's d and 0.7 for a metal's p."}, "notes": ["Our DFT code projects the states on free atoms' orbitals, made orthogonal by Löwdin's method, and our own script averages over energy, so counts and shares are approximate.", "A shell's centre is the mean energy of the middle 80% of its filled states, over all its element's atoms, and its marks are the means around their 10% and 90% points. Its count includes its share of the bonds, so a formally empty shell has one too.", "Energies are from the Fermi level, and states are counted down to −12 eV, or −17 for Ge 4s, Ge 4p, Te 5s and Te 5p. A shell may have gaps between its marks, so its centre is a mean and needn't be a level. Weight in a distant band can pull a mark far out, and the centre too.", "Densities of states are of both spins, and are converged to about 5%, except beside narrow peaks and in dips. Those at the Fermi level are averaged over about 0.1 eV, so beside a steep edge they take in its tail.", "The rest of the states lies in shells that aren't named, such as most elements' outer s, or in no orbital, as between the atoms. Most metals' empty p shells aren't projected on, so their neighbours' counts and shares take in part of that weight.", "These states are calculated without spin–orbit coupling, which would split Te 5p."], "values": {"filled_shells": {"Ag 4d": {"electrons_per_atom": 9.8, "centre_eV": -4.66, "lower_mark_eV": -5.4, "upper_mark_eV": -3.3}, "Ge 4s": {"electrons_per_atom": 1.7, "centre_eV": -7.9, "lower_mark_eV": -12.3, "upper_mark_eV": -2.0}, "Ge 4p": {"electrons_per_atom": 2.3, "centre_eV": null, "lower_mark_eV": null, "upper_mark_eV": -1.3}, "Te 5s": {"electrons_per_atom": 1.8, "centre_eV": -11.26, "lower_mark_eV": -12.6, "upper_mark_eV": -6.1}, "Te 5p": {"electrons_per_atom": 4.3, "centre_eV": -2.84, "lower_mark_eV": -6.2, "upper_mark_eV": -0.6}}, "states_at_the_fermi_level_per_eV_per_atom": 0.46, "mean_states_per_eV_per_atom_in_ranges_from_the_fermi_level": {"−1.5 to 0 eV": 0.58, "−0.3 to 0 eV": 0.5, "0 to 0.3 eV": 0.47, "0 to 1.5 eV": 0.27}, "shares_at_the_fermi_level_percent": {"Te 5p": 69, "Ge 4s": 11, "Ge 4p": 7, "Ag 4d": 7, "Te 5s": 2, "the rest": 5}, "states_at_the_fermi_level_per_eV_per_atom_of_its_element": {"Ag 4d": 0.16, "Ge 4s": 0.18, "Ge 4p": 0.13, "Te 5s": 0.016, "Te 5p": 0.59}}, "structure": {"cell": {"a": 11.543, "b": 11.656, "c": 8.096, "beta": 134.5}, "sites": [["Ag", "2a", 0, 0, 0], ["Ag", "4f", 0.25, 0.25, 0.5], ["Ge", "2b", 0, 0.5, 0], ["Ge", "2d", 0, 0.5, 0.5], ["Ge", "4e", 0.25, 0.25, 0], ["Te", "4g", 0, 0.2521, 0], ["Te", "4h", 0, 0.2528, 0.5], ["Te", "4i", 0.2477, 0, -0.004], ["Te", "4i", 0.2548, 0, 0.5019]], "relaxed_in": "r²SCAN+rVV10", "starting_structure": "a calculated one from the Alexandria database"}, "ground_state": {"method": "r²SCAN+rVV10", "program": "our DFT code", "energy_above_hull_meV_per_atom": 52, "magnetic_order": "none"}, "notes_on_the_results": {"notes": ["Part of Ge 4p lies far down, among the s bands, which pull its lower mark down to −11.5 eV, and can pull its centre too, which comes out at −4.25 eV, so neither is given as a value.", "Within 1.5 eV of the Fermi level the density of states, per eV and atom and averaged over about 0.1 eV, is highest (0.68) at −1.30 eV. Within 1.5 eV of the Fermi level it is lowest (0.027) at +0.95 eV."]}, "run_times": {"this_property": ["Our DFT code, r²SCAN+rVV10 single point with density of states (15 atoms, 6×6×6 k-mesh, 1,200-point k-mesh for the density of states): 2.8 min on 16 vCPUs (Intel Xeon)."]}}